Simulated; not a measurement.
{"formula": "Ba6CuAg3", "space_group": "P2_1/m", "property": "electric field gradients and quadrupole couplings", "method": {"name": "r²SCAN", "program": "dft", "known_error": "In our tests on 74 crystals, none a known magnet or with a U, 83 quadrupole couplings lay typically 10% from the measured ones, but small ones can be far off, and in four salts with nearly degenerate d orbitals Fe's Mössbauer splittings were mostly 1.6 to 3 times too large."}, "notes": ["The gradients are for atoms at rest. Vzz is the tensor's principal value of largest size. A coupling is the size of eQVzz/h, for the isotope's tabulated quadrupole moment Q (Stone, IAEA, INDC(NDS)-0833, 2021). A site's number counts its element's sites in the structure's order.", "The gradients are those of the magnetic state, whose order, uneven filling of the orbitals or slight distortion can give a site a gradient or an asymmetry that the structure's symmetry forbids. Where it makes a site's atoms differ, the largest is given. An NQR line leaves out the hyperfine field of that order, which would split it.", "The remaining notes are on the crystal's structure and ground state.", "r²SCAN can give a metal moments that are too large, or that the real one lacks, and can choose the wrong order."], "caution": "Some of these results are doubtful; see the notes after them.", "values": {"sites": {"Ba1": {"Vzz_1e21_V_per_m2": 2.4, "asymmetry": 0.88, "isotope": "137Ba", "quadrupole_coupling_size_MHz": 13.7, "highest_NQR_line_MHz": 7.66}, "Ba2": {"Vzz_1e21_V_per_m2": -1.96, "asymmetry": 0.1, "isotope": "137Ba", "quadrupole_coupling_size_MHz": 11.2, "highest_NQR_line_MHz": 5.6}, "Ba3": {"Vzz_1e21_V_per_m2": 4.34, "asymmetry": 0.16, "isotope": "137Ba", "quadrupole_coupling_size_MHz": 24.8, "highest_NQR_line_MHz": 12.4}, "Ba4": {"Vzz_1e21_V_per_m2": 5.72, "asymmetry": 0.06, "isotope": "137Ba", "quadrupole_coupling_size_MHz": 32.6, "highest_NQR_line_MHz": 16.3}, "Ba5": {"Vzz_1e21_V_per_m2": -4.03, "asymmetry": 0.27, "isotope": "137Ba", "quadrupole_coupling_size_MHz": 23.0, "highest_NQR_line_MHz": 11.6}, "Ba6": {"Vzz_1e21_V_per_m2": 7.38, "asymmetry": 0.27, "isotope": "137Ba", "quadrupole_coupling_size_MHz": 42.1, "highest_NQR_line_MHz": 21.3}, "Cu": {"Vzz_1e21_V_per_m2": -2.75, "asymmetry": 0.7, "Vzz_axis": "at 25° to its shortest bond (to Ag)", "isotope": "63Cu", "quadrupole_coupling_size_MHz": 14.6, "highest_NQR_line_MHz": 7.9}, "Ag1": {"Vzz_1e21_V_per_m2": -4.35, "asymmetry": 0.21}, "Ag2": {"Vzz_1e21_V_per_m2": 6.44, "asymmetry": 0.37}, "Ag3": {"Vzz_1e21_V_per_m2": -5.29, "asymmetry": 0.52}}}, "structure": {"cell": {"a": 12.781, "b": 4.658, "c": 15.551, "beta": 113.12}, "sites": [["Ba", "2e", 0.0189, 0.25, 0.391], ["Ba", "2e", 0.0581, 0.25, 0.9011], ["Ba", "2e", 0.4023, 0.25, 0.5921], ["Ba", "2e", 0.6544, 0.25, 0.9012], ["Ba", "2e", 0.665, 0.25, 0.1979], ["Ba", "2e", 0.7379, 0.25, 0.6759], ["Cu", "2e", 0.4097, 0.25, 0.2626], ["Ag", "2e", 0.1755, 0.25, 0.1522], ["Ag", "2e", 0.4317, 0.25, 0.9764], ["Ag", "2e", 0.804, 0.25, 0.4654]], "relaxed_in": "r²SCAN", "starting_structure": "a calculated one from the Alexandria database"}, "ground_state": {"method": "r²SCAN", "program": "dft", "energy_above_hull_meV_per_atom": 56, "magnetic_order": "ferromagnetic", "kind_of_order_is_decided_in_this_method": false}, "notes_on_the_results": {"notes": ["By Löwdin's projections, Cu's d orbitals hold 9.80 electrons, and dxy + dx²−y² − (dxz + dyz)/2 − dz² is 0.00, with z along the axis of Vzz. These counts move charge from anions to cations, so they compare only between sites with like neighbours, and to about 0.03 electron. A positive imbalance makes Vzz more positive, but uneven p orbitals, which aren't counted, often outweigh it.", "At Ba1, Ba2, Ba3, Ba4, Ba5, Ba6, Ag1, Ag2 and Ag3, a coarser mesh of k-points may change the gradient by up to a quarter, or by 0.04 × 10²¹ V/m² where it is small.", "Where the asymmetry is near 1, Vzz's sign and axis say little.", "The remaining notes are on the crystal's structure and ground state.", "The magnetic order is undecided, since a rougher run with opposed spins, which are slight within the atomic spheres, ended near or below parallel spins and wasn't followed up."]}, "run_times": {"this_property": ["r²SCAN single point with electric field gradients, 2 runs (20 atoms, spin-polarised): 15 min (216 k-points) and 18 min (140 k-points) on 32 vCPUs (Intel Xeon).", "r²SCAN single point with electric field gradients, with its SCF unconverged, 2 runs (20 atoms, 140 k-points, spin-polarised): 19 to 21 min each on 16 vCPUs (Intel Xeon).", "r²SCAN single point, with its SCF unconverged (20 atoms, 140 k-points, spin-polarised): 19 min on 16 vCPUs (Intel Xeon).", "r²SCAN single point (20 atoms, 140 k-points, spin-polarised): 27 min on 32 vCPUs (Intel Xeon).", "Together these used 48 vCPU-hours."]}}